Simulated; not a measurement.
{"material": "amorphous Lu₀.₇Hf₀.₃O₁.₆₅ on Si", "family": "amorphous insulators on silicon, germanium and other cubic channels", "design": {"channel": "Si", "host": "Lu", "guest": "Hf", "share": 0.3, "nitrogen": 0}, "what": "one periodic stack of amorphous Lu₀.₇Hf₀.₃O₁.₆₅ and Si(001), with two interfaces", "formula": "Hf12Lu28O82Si88", "method": "A stack is periodic, with two abrupt interfaces on Si(001), and has no native oxide, interlayer, hydrogen or fixed charge. The insulator has just enough extra anions to take the electrons of the faces' cut bonds. The insulator was melted and quenched between the faces by the learned potential PET-MAD, with every mass set to 25 u, under restraints that keep the channel whole, its back bonds free of anions, the anions apart and the film unpolarised. Then r²SCAN relaxed it for up to about eight steps at one k-point, with the channel's inner planes held, and lined up the two sides by the potentials at their atoms. The insulator's edges are medians over 6 cells of the glass alone, which PET-MAD quenched and r²SCAN relaxed. They are from PBE0 with 1/ε∞ of exact exchange, in one snapshot of PET-MAD's zero-point and 300 K vibrations. The channel's edges are HSE06's at r²SCAN's lattice, with the valence edge raised as spin–orbit coupling raises r²SCAN's. The code is our DFT code, but for the channel's lattice and spin–orbit shift and the glass's ε∞, which are VASP's.", "check_against_measurements": {"summary": "This method failed its check, against internal photoemission from one group on 12 channels and photoemission from seven groups on silicon. Between channels, a change in the insulator's conduction edge over the channel's valence edge was 0.68 eV off (root mean square), where 0.5 was allowed and predicting no change gives 0.70. A change of insulator was 0.69 eV off for electrons, against 0.64, and 0.87 for holes, against 0.92. Without silica, both were about twice as far off as predicting no change. Against internal photoemission, the conduction edges of insulators other than silica lay 0.5 eV too low on silicon, on average, and 0.5 eV too high on germanium. Barriers for holes were 0.7 eV too high on average, and Al₂O₃'s and HfO₂'s on silicon 0.9 to 2.3 eV too high. Nine of the alloy channels weren't compared, SiGe among them. The channel's gap, which the barrier for electrons subtracts, is unchecked, as are the density, the permittivity and the bonds.", "properties": {}}, "caveats": ["The potential feels no long-range field, and it sets where the ions near the interface end up, and so the interface's dipole. Melting eight pairs again in r²SCAN moved their mean barriers by up to 0.7 eV, and the standard errors leave that out.", "A stack has a gap if r²SCAN gives it over 0.3 eV at its one k-point. The others are averaged in, and the mean is unsound if they are the majority.", "By our own rule, a cell is partly crystallised if its cations' strongest Bragg peak is over half a perfect crystal's. Glassy ones have 0.15 to 0.4 of it, and some lie between.", "The hybrid's gaps of these glasses can miss those of real films by about 2 eV either way. Silica's is 9.9 eV against a measured 8.9 (Afanas'ev and Stesmans, 2000)."], "against_photoemission": "This very pair wasn't compared. In the check's Lu₂O₃ on Si, the insulator's conduction edge over the channel's valence edge is 0.32 eV below one group's measured value, and the barrier for holes is 0.57 eV above what follows from that group's gap of the insulator. This design may miss by another amount.", "this_stack": {"electron_barrier_ev": 1.666, "hole_barrier_ev": 3.007, "r2scan_gap_at_one_k_point_ev": 1.299}, "mean_of_all_stacks": {"electron_barrier_ev": 1.542, "hole_barrier_ev": 3.132, "percent_with_a_gap": 100.0}, "partly_crystallised": false, "strongest_bragg_peak_of_the_cations": 0.429, "mean_atom_of_the_channel_faces": {"bonds_to_insulator_anions": 2.0, "bonds_to_insulator_cations": 0.0, "bonds_along_the_face": 0.0, "share_with_under_four_bonds": 0.0}, "largest_force_left_ev_angstrom": 0.351, "quench_ps": 13.8, "structure_from_learned_potential": {"lattice_angstrom": [[10.88, 0.0, 0.0], [0.0, 10.88, 0.0], [0.0, 0.0, 29.469]], "sites_fractional": [["Si", 0.008, 0.0193, 0.4647], ["Si", 0.2156, 0.2261, 0.4631], ["Si", 0.9855, 0.4784, 0.4608], ["Si", 0.2773, 0.7768, 0.4605], ["Si", 0.4997, 0.9706, 0.4652], ["Si", 0.7778, 0.2703, 0.4586], ["Si", 0.5134, 0.5145, 0.4554], ["Si", 0.7254, 0.7183, 0.4631], ["Si", 0.1214, 0.3678, 0.4132], ["Si", 0.3775, 0.1206, 0.4229], ["Si", 0.125, 0.8809, 0.4184], ["Si", 0.3722, 0.6278, 0.4131], ["Si", 0.6287, 0.3725, 0.414], ["Si", 0.8789, 0.1253, 0.4138], ["Si", 0.6317, 0.8694, 0.4153], ["Si", 0.8775, 0.6241, 0.4175], ["Si", 0.9985, 0.2484, 0.3667], ["Si", 0.2524, 0.0029, 0.3713], ["Si", 0.002, 0.752, 0.3715], ["Si", 0.2479, 0.4982, 0.3693], ["Si", 0.4975, 0.2455, 0.3717], ["Si", 0.7515, 0.9994, 0.3697], ["Si", 0.5008, 0.7511, 0.3682], ["Si", 0.7522, 0.5015, 0.369], ["Si", 0.125, 0.125, 0.323], ["Si", 0.375, 0.375, 0.323], ["Si", 0.125, 0.625, 0.323], ["Si", 0.375, 0.875, 0.323], ["Si", 0.625, 0.125, 0.323], ["Si", 0.875, 0.375, 0.323], ["Si", 0.625, 0.625, 0.323], ["Si", 0.875, 0.875, 0.323], ["Si", 0.0, 0.0, 0.2769], ["Si", 0.25, 0.25, 0.2769], ["Si", 0.0, 0.5, 0.2769], ["Si", 0.25, 0.75, 0.2769], ["Si", 0.5, 0.0, 0.2769], ["Si", 0.75, 0.25, 0.2769], ["Si", 0.5, 0.5, 0.2769], ["Si", 0.75, 0.75, 0.2769], ["Si", 0.125, 0.375, 0.2307], ["Si", 0.375, 0.125, 0.2307], ["Si", 0.125, 0.875, 0.2307], ["Si", 0.375, 0.625, 0.2307], ["Si", 0.625, 0.375, 0.2307], ["Si", 0.875, 0.125, 0.2307], ["Si", 0.625, 0.875, 0.2307], ["Si", 0.875, 0.625, 0.2307], ["Si", 0.0, 0.25, 0.1846], ["Si", 0.25, 0.0, 0.1846], ["Si", 0.0, 0.75, 0.1846], ["Si", 0.25, 0.5, 0.1846], ["Si", 0.5, 0.25, 0.1846], ["Si", 0.75, 0.0, 0.1846], ["Si", 0.5, 0.75, 0.1846], ["Si", 0.75, 0.5, 0.1846], ["Si", 0.125, 0.125, 0.1384], ["Si", 0.375, 0.375, 0.1384], ["Si", 0.125, 0.625, 0.1384], ["Si", 0.375, 0.875, 0.1384], ["Si", 0.625, 0.125, 0.1384], ["Si", 0.875, 0.375, 0.1384], ["Si", 0.625, 0.625, 0.1384], ["Si", 0.875, 0.875, 0.1384], ["Si", 0.9976, 0.0017, 0.0918], ["Si", 0.2541, 0.2479, 0.091], ["Si", 0.9972, 0.5007, 0.09], ["Si", 0.2525, 0.75, 0.0907], ["Si", 0.4987, 0.9978, 0.092], ["Si", 0.7529, 0.2528, 0.0915], ["Si", 0.4967, 0.5, 0.0914], ["Si", 0.7571, 0.7471, 0.0925], ["Si", 0.13, 0.3767, 0.0458], ["Si", 0.3714, 0.1149, 0.043], ["Si", 0.1259, 0.8798, 0.0461], ["Si", 0.374, 0.6212, 0.0422], ["Si", 0.6257, 0.3781, 0.0458], ["Si", 0.8755, 0.1269, 0.0441], ["Si", 0.6375, 0.8788, 0.0495], ["Si", 0.873, 0.6267, 0.0405], ["Si", 0.0221, 0.2358, 0.0012], ["Si", 0.2184, 0.0176, 0.9932], ["Si", 0.0261, 0.7394, 0.9993], ["Si", 0.2237, 0.5175, 0.9937], ["Si", 0.5236, 0.2241, 0.0044], ["Si", 0.7333, 0.0199, 0.9978], ["Si", 0.5192, 0.7478, 0.0063], ["Si", 0.7167, 0.5263, 0.9956], ["O", 0.4934, 0.2598, 0.814], ["O", 0.8803, 0.375, 0.4751], ["Lu", 0.7539, 0.9167, 0.75], ["O", 0.1088, 0.6104, 0.775], ["O", 0.1967, 0.5237, 0.7004], ["Lu", 0.1008, 0.3681, 0.5565], ["Lu", 0.8148, 0.8916, 0.8878], ["O", 0.7526, 0.2956, 0.8089], ["O", 0.9393, 0.9798, 0.5122], ["O", 0.7095, 0.1346, 0.747], ["Lu", 0.3154, 0.6027, 0.7566], ["O", 0.7938, 0.4781, 0.5777], ["O", 0.276, 0.7897, 0.7547], ["O", 0.6282, 0.9556, 0.688], ["Lu", 0.5796, 0.7597, 0.6689], ["Lu", 0.7933, 0.3729, 0.8846], ["Hf", 0.9893, 0.6033, 0.8289], ["Lu", 0.4001, 0.767, 0.5589], ["O", 0.6151, 0.6409, 0.9811], ["O", 0.1172, 0.1162, 0.4835], ["O", 0.4201, 0.4401, 0.6361], ["O", 0.2767, 0.2724, 0.8881], ["O", 0.0796, 0.5158, 0.6038], ["O", 0.2316, 0.4663, 0.9409], ["O", 0.0592, 0.9689, 0.7694], ["O", 0.8967, 0.7291, 0.7793], ["Hf", 0.1138, 0.8116, 0.8935], ["O", 0.7416, 0.4793, 0.9437], ["Lu", 0.3051, 0.2675, 0.6562], ["O", 0.696, 0.5986, 0.649], ["O", 0.3136, 0.0619, 0.7267], ["O", 0.723, 0.5284, 0.8515], ["Lu", 0.4891, 0.111, 0.5728], ["O", 0.5429, 0.3047, 0.5686], ["Lu", 0.3184, 0.2526, 0.773], ["O", 0.2706, 0.324, 0.5888], ["O", 0.2373, 0.3092, 0.5066], ["O", 0.7867, 0.9691, 0.9511], ["O", 0.6566, 0.8198, 0.5982], ["O", 0.1553, 0.6457, 0.8638], ["O", 0.0501, 0.9711, 0.8712], ["Lu", 0.9105, 0.5322, 0.6352], ["O", 0.3555, 0.9611, 0.5708], ["Lu", 0.4504, 0.8766, 0.9034], ["Hf", 0.9694, 0.8416, 0.6427], ["Hf", 0.1031, 0.3483, 0.9064], ["O", 0.9587, 0.2378, 0.5723], ["O", 0.6869, 0.4661, 0.7429], ["O", 0.1211, 0.884, 0.6817], ["O", 0.64, 0.8099, 0.8862], ["Lu", 0.0965, 0.6716, 0.5581], ["O", 0.4509, 0.2961, 0.7154], ["O", 0.0466, 0.5246, 0.5086], ["Lu", 0.0999, 0.0852, 0.7112], ["Lu", 0.6111, 0.6178, 0.9032], ["O", 0.9443, 0.7504, 0.8677], ["O", 0.109, 0.8581, 0.5947], ["O", 0.4622, 0.8452, 0.9718], ["Lu", 0.5094, 0.1014, 0.7135], ["O", 0.795, 0.0104, 0.8244], ["O", 0.6555, 0.2119, 0.8822], ["O", 0.9164, 0.4379, 0.6995], ["O", 0.5694, 0.999, 0.5134], ["Lu", 0.7615, 0.0769, 0.6567], ["Lu", 0.3321, 0.9466, 0.789], ["Hf", 0.0856, 0.4268, 0.7423], ["Lu", 0.3096, 0.5972, 0.6486], ["O", 0.4263, 0.1103, 0.6433], ["O", 0.3917, 0.7783, 0.635], ["O", 0.7278, 0.2723, 0.6747], ["O", 0.98, 0.3106, 0.9549], ["O", 0.009, 0.805, 0.9505], ["O", 0.1252, 0.136, 0.9812], ["O", 0.4575, 0.6063, 0.7011], ["Lu", 0.5714, 0.4422, 0.6816], ["O", 0.4332, 0.5631, 0.8096], ["O", 0.2187, 0.4083, 0.7908], ["O", 0.2914, 0.6015, 0.5755], ["O", 0.4014, 0.8574, 0.4777], ["O", 0.1525, 0.1077, 0.637], ["O", 0.7565, 0.7575, 0.5159], ["Lu", 0.2819, 0.95, 0.6374], ["O", 0.6264, 0.1232, 0.9874], ["O", 0.9174, 0.4783, 0.7802], ["O", 0.5284, 0.0086, 0.7836], ["O", 0.0581, 0.2002, 0.8722], ["Hf", 0.8238, 0.6091, 0.7351], ["O", 0.5333, 0.6031, 0.5679], ["Lu", 0.7513, 0.9469, 0.5487], ["O", 0.4413, 0.4599, 0.4978], ["Hf", 0.6465, 0.1393, 0.8163], ["O", 0.8903, 0.9837, 0.6062], ["O", 0.4658, 0.285, 0.9595], ["O", 0.18, 0.2741, 0.7145], ["Hf", 0.224, 0.0819, 0.8799], ["O", 0.2291, 0.7433, 0.5106], ["O", 0.2372, 0.9619, 0.9413], ["Hf", 0.8079, 0.3078, 0.7402], ["Lu", 0.751, 0.2867, 0.5678], ["O", 0.6807, 0.0993, 0.591], ["O", 0.9819, 0.4507, 0.8732], ["O", 0.9702, 0.2202, 0.7533], ["Hf", 0.7071, 0.647, 0.577], ["O", 0.4238, 0.6803, 0.9009], ["O", 0.2762, 0.8899, 0.8595], ["O", 0.6196, 0.6139, 0.4717], ["O", 0.907, 0.7075, 0.5965], ["Hf", 0.4131, 0.4361, 0.5642], ["Lu", 0.0483, 0.0619, 0.5731], ["Lu", 0.076, 0.789, 0.7436], ["O", 0.7326, 0.2061, 0.5045], ["Hf", 0.4717, 0.2564, 0.8941], ["O", 0.9421, 0.6909, 0.6881], ["Lu", 0.33, 0.5417, 0.8722], ["Lu", 0.9859, 0.0932, 0.8159], ["O", 0.4193, 0.0758, 0.8852], ["Lu", 0.5859, 0.4452, 0.8094], ["O", 0.2305, 0.1086, 0.8129], ["O", 0.5047, 0.4389, 0.8822], ["O", 0.1259, 0.6306, 0.9882], ["O", 0.8857, 0.9584, 0.6958], ["O", 0.6915, 0.7396, 0.7306]]}, "structure_after_r2scan": {"lattice_angstrom": [[10.88, 0.0, 0.0], [0.0, 10.88, 0.0], [0.0, 0.0, 29.469]], "sites_fractional": [["Si", 0.0176, 0.0343, 0.4641], ["Si", 0.2222, 0.2411, 0.4618], ["Si", 0.9768, 0.4765, 0.4593], ["Si", 0.2703, 0.7735, 0.4597], ["Si", 0.489, 0.9675, 0.465], ["Si", 0.778, 0.2612, 0.4621], ["Si", 0.5203, 0.525, 0.4628], ["Si", 0.7254, 0.7325, 0.4622], ["Si", 0.1199, 0.374, 0.4126], ["Si", 0.3761, 0.1235, 0.4229], ["Si", 0.1255, 0.886, 0.4186], ["Si", 0.3754, 0.6258, 0.4157], ["Si", 0.6272, 0.3741, 0.4201], ["Si", 0.8789, 0.1268, 0.4135], ["Si", 0.6251, 0.8738, 0.4145], ["Si", 0.8732, 0.6278, 0.4177], ["Si", 0.9993, 0.25, 0.3665], ["Si", 0.2528, 0.0046, 0.3709], ["Si", 0.0019, 0.7535, 0.3716], ["Si", 0.2508, 0.5002, 0.3693], ["Si", 0.4999, 0.2491, 0.3728], ["Si", 0.7514, 0.9996, 0.3693], ["Si", 0.4989, 0.749, 0.3683], ["Si", 0.7486, 0.4995, 0.3705], ["Si", 0.125, 0.125, 0.323], ["Si", 0.375, 0.375, 0.323], ["Si", 0.125, 0.625, 0.323], ["Si", 0.375, 0.875, 0.323], ["Si", 0.625, 0.125, 0.323], ["Si", 0.875, 0.375, 0.323], ["Si", 0.625, 0.625, 0.323], ["Si", 0.875, 0.875, 0.323], ["Si", 0.0, 0.0, 0.2769], ["Si", 0.25, 0.25, 0.2769], ["Si", 0.0, 0.5, 0.2769], ["Si", 0.25, 0.75, 0.2769], ["Si", 0.5, 0.0, 0.2769], ["Si", 0.75, 0.25, 0.2769], ["Si", 0.5, 0.5, 0.2769], ["Si", 0.75, 0.75, 0.2769], ["Si", 0.125, 0.375, 0.2307], ["Si", 0.375, 0.125, 0.2307], ["Si", 0.125, 0.875, 0.2307], ["Si", 0.375, 0.625, 0.2307], ["Si", 0.625, 0.375, 0.2307], ["Si", 0.875, 0.125, 0.2307], ["Si", 0.625, 0.875, 0.2307], ["Si", 0.875, 0.625, 0.2307], ["Si", 0.0, 0.25, 0.1846], ["Si", 0.25, 0.0, 0.1846], ["Si", 0.0, 0.75, 0.1846], ["Si", 0.25, 0.5, 0.1846], ["Si", 0.5, 0.25, 0.1846], ["Si", 0.75, 0.0, 0.1846], ["Si", 0.5, 0.75, 0.1846], ["Si", 0.75, 0.5, 0.1846], ["Si", 0.125, 0.125, 0.1384], ["Si", 0.375, 0.375, 0.1384], ["Si", 0.125, 0.625, 0.1384], ["Si", 0.375, 0.875, 0.1384], ["Si", 0.625, 0.125, 0.1384], ["Si", 0.875, 0.375, 0.1384], ["Si", 0.625, 0.625, 0.1384], ["Si", 0.875, 0.875, 0.1384], ["Si", 0.997, 0.0017, 0.0919], ["Si", 0.2536, 0.2476, 0.0918], ["Si", 0.9956, 0.5012, 0.0901], ["Si", 0.2514, 0.7488, 0.0906], ["Si", 0.4985, 0.9974, 0.0924], ["Si", 0.7509, 0.2531, 0.0912], ["Si", 0.4961, 0.4997, 0.0914], ["Si", 0.7555, 0.7472, 0.0923], ["Si", 0.1272, 0.3738, 0.0471], ["Si", 0.3688, 0.1136, 0.0441], ["Si", 0.1227, 0.8779, 0.0461], ["Si", 0.37, 0.6167, 0.0421], ["Si", 0.6206, 0.3757, 0.0448], ["Si", 0.8712, 0.1239, 0.0443], ["Si", 0.6334, 0.8761, 0.0494], ["Si", 0.8672, 0.6233, 0.0398], ["Si", 0.0182, 0.2346, 0.0031], ["Si", 0.2159, 0.0185, 0.995], ["Si", 0.0216, 0.7353, 0.0003], ["Si", 0.2171, 0.5116, 0.9941], ["Si", 0.5178, 0.2209, 0.0038], ["Si", 0.7283, 0.0164, 0.998], ["Si", 0.5137, 0.7448, 0.0069], ["Si", 0.7092, 0.5226, 0.9941], ["O", 0.4651, 0.2575, 0.8132], ["O", 0.8829, 0.3655, 0.4775], ["Lu", 0.7293, 0.8925, 0.7504], ["O", 0.0758, 0.5983, 0.7738], ["O", 0.1639, 0.5179, 0.6976], ["Lu", 0.0696, 0.358, 0.5527], ["Lu", 0.7897, 0.8899, 0.8858], ["O", 0.7269, 0.2838, 0.8076], ["O", 0.9477, 0.9946, 0.5111], ["O", 0.671, 0.1265, 0.744], ["Lu", 0.2884, 0.5888, 0.7545], ["O", 0.7572, 0.4807, 0.577], ["O", 0.2432, 0.7741, 0.752], ["O", 0.5937, 0.9355, 0.6869], ["Lu", 0.5631, 0.7367, 0.6623], ["Lu", 0.7665, 0.3634, 0.8808], ["Hf", 0.9507, 0.5916, 0.8249], ["Lu", 0.3771, 0.7548, 0.5588], ["O", 0.6082, 0.6388, 0.9805], ["O", 0.1186, 0.1402, 0.4842], ["O", 0.3882, 0.408, 0.6297], ["O", 0.2514, 0.2672, 0.8885], ["O", 0.0639, 0.4951, 0.6021], ["O", 0.2162, 0.4627, 0.9407], ["O", 0.0439, 0.9488, 0.7709], ["O", 0.8584, 0.7209, 0.7734], ["Hf", 0.0832, 0.7961, 0.889], ["O", 0.7272, 0.4742, 0.9419], ["Lu", 0.2713, 0.242, 0.6559], ["O", 0.6898, 0.567, 0.6622], ["O", 0.2759, 0.0467, 0.725], ["O", 0.7006, 0.5243, 0.8489], ["Lu", 0.464, 0.0905, 0.5743], ["O", 0.5112, 0.2821, 0.5629], ["Lu", 0.29, 0.2415, 0.7724], ["O", 0.227, 0.2763, 0.5844], ["O", 0.2559, 0.3314, 0.5038], ["O", 0.7784, 0.9645, 0.9508], ["O", 0.7245, 0.8108, 0.6151], ["O", 0.1237, 0.6273, 0.8621], ["O", 0.0212, 0.9647, 0.8736], ["Lu", 0.8888, 0.5121, 0.6345], ["O", 0.3312, 0.9435, 0.5718], ["Lu", 0.4227, 0.8732, 0.9045], ["Hf", 0.9293, 0.8285, 0.6366], ["Hf", 0.0795, 0.3481, 0.9047], ["O", 0.9312, 0.2379, 0.5749], ["O", 0.654, 0.4425, 0.7413], ["O", 0.0821, 0.8721, 0.6786], ["O", 0.6163, 0.8065, 0.8867], ["Lu", 0.0876, 0.6593, 0.5576], ["O", 0.4198, 0.2752, 0.7134], ["O", 0.035, 0.5227, 0.5074], ["Lu", 0.0659, 0.0683, 0.7114], ["Lu", 0.5905, 0.6138, 0.9025], ["O", 0.914, 0.7437, 0.8638], ["O", 0.0847, 0.848, 0.5929], ["O", 0.4547, 0.8405, 0.9722], ["Lu", 0.4762, 0.0787, 0.7135], ["O", 0.7665, 0.0005, 0.8219], ["O", 0.6282, 0.2003, 0.8799], ["O", 0.8974, 0.4053, 0.6956], ["O", 0.5573, 0.9965, 0.5133], ["Lu", 0.7304, 0.0534, 0.6564], ["Lu", 0.2859, 0.9339, 0.7877], ["Hf", 0.0575, 0.4197, 0.7393], ["Lu", 0.2863, 0.5724, 0.6459], ["O", 0.3974, 0.0903, 0.6433], ["O", 0.357, 0.7591, 0.6361], ["O", 0.6981, 0.2572, 0.6672], ["O", 0.9748, 0.3114, 0.9575], ["O", 0.0037, 0.791, 0.9497], ["O", 0.1199, 0.1343, 0.983], ["O", 0.4293, 0.5763, 0.6973], ["Lu", 0.5432, 0.4144, 0.6793], ["O", 0.4077, 0.5599, 0.8082], ["O", 0.1984, 0.4033, 0.7869], ["O", 0.2802, 0.5762, 0.572], ["O", 0.3923, 0.8543, 0.4787], ["O", 0.1305, 0.0944, 0.6404], ["O", 0.7578, 0.788, 0.514], ["Lu", 0.2511, 0.9272, 0.6393], ["O", 0.6233, 0.122, 0.988], ["O", 0.8845, 0.4665, 0.7748], ["O", 0.4849, 0.0039, 0.7844], ["O", 0.0306, 0.1955, 0.8737], ["Hf", 0.7787, 0.594, 0.7278], ["O", 0.5439, 0.6787, 0.5834], ["Lu", 0.7562, 0.9874, 0.5396], ["O", 0.4579, 0.4906, 0.5101], ["Hf", 0.6147, 0.129, 0.8139], ["O", 0.8786, 0.993, 0.6047], ["O", 0.4547, 0.2736, 0.9583], ["O", 0.1475, 0.2621, 0.7146], ["Hf", 0.1971, 0.0769, 0.8818], ["O", 0.2151, 0.7335, 0.5083], ["O", 0.2388, 0.9684, 0.9431], ["Hf", 0.7819, 0.2911, 0.7387], ["Lu", 0.7199, 0.2837, 0.5738], ["O", 0.6564, 0.0889, 0.5906], ["O", 0.9512, 0.4404, 0.8695], ["O", 0.9356, 0.1931, 0.7532], ["Hf", 0.719, 0.6679, 0.5696], ["O", 0.4016, 0.6763, 0.9007], ["O", 0.2442, 0.8807, 0.8602], ["O", 0.6295, 0.6241, 0.4798], ["O", 0.9052, 0.6818, 0.5904], ["Hf", 0.3669, 0.3966, 0.5584], ["Lu", 0.0401, 0.0658, 0.5769], ["Lu", 0.0404, 0.7724, 0.739], ["O", 0.74, 0.1883, 0.5087], ["Hf", 0.4469, 0.25, 0.8925], ["O", 0.9127, 0.6727, 0.6837], ["Lu", 0.3074, 0.5386, 0.8718], ["Lu", 0.9661, 0.081, 0.8163], ["O", 0.394, 0.0707, 0.8818], ["Lu", 0.5581, 0.4394, 0.808], ["O", 0.1954, 0.1031, 0.8138], ["O", 0.4835, 0.4344, 0.8816], ["O", 0.1232, 0.6275, 0.9918], ["O", 0.8554, 0.9399, 0.6965], ["O", 0.6494, 0.7245, 0.7303]]}, "definitions": "The barrier for holes is the channel's valence edge less the insulator's, and that for electrons is the insulator's conduction edge less the channel's. By our own rule, the glass's valence edge passes over one filled level for every 20 anions, which in oxides usually puts it 0.2 to 0.7 eV under the highest, and with nitrogen can put it further. Its conduction edge passes over up to as many empty levels that are spread over fewer than ten atoms.", "run_times": ["r²SCAN and HSE06 on the channel's crystal in our DFT code (8 atoms): 26 s on 16 vCPUs (Intel Xeon).", "melt, quench and vibrations of the glass with PET-MAD, 6 runs (98 atoms): 1,496 to 2,487 s each on 4 vCPUs (AMD EPYC, Intel Xeon).", "r²SCAN relaxation of the glass in our DFT code, 6 runs (98 atoms): 164 to 827 s each on 16 vCPUs (AMD EPYC, Intel Xeon).", "levels of the glass in our DFT code, once with HSE06 and twice with dielectric-dependent PBE0, 6 runs (98 atoms): 479 to 1,295 s each on 16 vCPUs (AMD EPYC, Intel Xeon).", "melt and quench of the insulator on the channel with PET-MAD, 10 runs (210 atoms): 460 to 1,315 s each on 16 vCPUs (AMD EPYC, Intel Xeon).", "r²SCAN relaxation of the stack in our DFT code, 10 runs (210 atoms): 131 to 316 s each on 16 vCPUs (AMD EPYC, Intel Xeon)."]}